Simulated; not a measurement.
{"formula": "Ba2CoF6", "space_group": "I4/mmm", "property": "relaxed structure and formation energy", "method": {"name": "r²SCAN+U (U = 2.3 eV on Co)", "program": "dft", "known_error": "On oxides and halides with a U in our tests, it missed measured formation enthalpies by 0.03 eV per atom and volumes by 1% on average. Its competing phases and elements may have used any of our builds. Put on one zero, their energies agreed within 0.13 meV per atom in nine of ten, but about one magnetic run in fifty ended in another state."}, "notes": ["A learned potential took the relaxation's first steps, and DFT finished it. No distortion of lower symmetry was looked for, except any that an order of spins or orbitals brings, so the crystal may be unstable against one.", "The hull is built from a list of measured and predicted phases of these elements, in the same method. Most of those were relaxed by a learned potential and then loosely by DFT, which in a few left the potential's cell as it was.", "The energies of the metals with a U, and of O₂, F₂ and Cl₂, each have a shift that is fitted to measured formation enthalpies.", "In our tests on fluorides of Cr and Co, the method favoured the metal's higher valence by about 0.2 eV per metal atom, which bears on the energy above the hull.", "A label such as F1 counts that element's sites, in the structure's order.", "The formation energy is relative to bcc Ba, Co's fitted energy and F₂'s fitted energy.", "Its gap is called direct or indirect in the zone of the magnetic cell, which is twice as large as the crystal's primitive cell and folds its bands.", "In our tests on five chlorides and bromides, the gap in r²SCAN with a U was up to 1.5 eV too narrow. We have tested no fluoride, whose gap may be several eV too narrow.", "r²SCAN+U can choose the wrong magnetic order, or give one to a crystal that really has none."], "caution": "Some of these results are doubtful; see the notes after them.", "structure": {"cell": {"a": 4.117, "c": 16.07}, "sites": [["Ba", "4e", 0, 0, 0.3491], ["Co", "2a", 0, 0, 0], ["F", "4c", 0, 0.5, 0], ["F", "4d", 0, 0.5, 0.25], ["F", "4e", 0, 0, 0.1221]], "relaxed_in": "r²SCAN+U (U = 2.3 eV on Co)", "before_relaxation": {"source": "a calculated one from the Materials Project", "space_group": "I4/mmm", "cell": {"a": 4.115, "c": 17.015}, "sites": [["Ba", "4e", 0, 0, 0.3463], ["Co", "2a", 0, 0, 0], ["F", "4c", 0, 0.5, 0], ["F", "4d", 0, 0.5, 0.25], ["F", "4e", 0, 0, 0.1201]]}}, "values": {"formation_energy_eV_per_atom": -3.588, "energy_above_hull_meV_per_atom": 7, "band_gap_eV": 3.83, "gap_is_direct": false, "least_direct_gap_eV": 3.84, "density_g_per_cm3": 5.46, "volume_Å3_per_atom": 15.13, "magnetic_order": "antiferromagnetic", "kind_of_order_is_decided_in_this_method": true, "net_moment_μB_per_formula_unit": 0.0, "dimensions_of_bonding": 3, "is_polar": false, "nearest_neighbours_Å": {"Co–F": 1.96, "Ba–F": 2.6}, "neighbours": {"Ba": "12 F (4 at 2.60, 4 at 2.95 and 4 at 3.18 Å) [BaF₁₂ cuboctahedron; 1 more F at 3.65 Å]", "Co": "6 F (2 at 1.96 and 4 at 2.06 Å) [CoF₆ octahedron]", "F1": "2 Co at 2.06 Å (180° apart) and 4 Ba at 3.18 Å", "F2": "4 Ba at 2.60 Å", "F3": "1 Co at 1.96 Å and 4 Ba at 2.95 Å"}, "shortest_distances_of_other_pairs_Å": {"Ba–Co": 3.79}, "lowest_mixture_of_other_formulas": [{"formula": "Ba2Co3F10", "space_group": "C2/m", "share_of_atoms": 0.556, "formation_energy_eV_per_atom": -3.114, "structure_is_from": "Alexandria"}, {"formula": "BaF2", "space_group": "Fm-3m", "share_of_atoms": 0.444, "formation_energy_eV_per_atom": -4.197, "structure_is_from": "the Materials Project"}], "energy_above_that_mixture_meV_per_atom": 7}, "notes_on_the_results": {"notes": ["Through its 12 F, Ba shares faces with 5 Ba and 4 Co, edges with 4 Ba, and corners with 8 Ba. Through its 6 F, Co shares faces with 8 Ba, and corners with 4 Co (Co–F–Co 180°).", "Another structure of this formula, one built by analogy with a form of Ba₂CuF₆, in space group Cmce, lies 5 meV per atom below the crystal. That structure has a formation energy of −3.593 eV per atom and 15.1 Å³ per atom, and is listed with 18 atoms in its primitive cell. On its own mesh of k-points, that structure's gap is 3.9 eV in r²SCAN+U (a full calculation may find another magnetic order, and a gap that differs by about 1 eV).", "Occupations of the d shells' natural orbitals, out of 1 for each spin, with U = 2.3 eV on Co: Co, majority 1.00 × 3, 0.99 × 2 and minority 1.00 × 2, 0.11, 0.08, 0.04.", "The electrons with a U may settle in several states, and this is the lowest that a search found in this cell. The orbitals with a U have less symmetry than the starting structure, and the atoms were free to follow."]}, "run_times": {"relaxation_and_ground_state": ["r²SCAN+U single point, 3 runs (9 atoms, 64 k-points, spin-polarised): 10 to 12 s each on 4 vCPUs (AMD EPYC), summing to 33 s.", "r²SCAN+U search for the lowest filling of the orbitals, 3 runs (spin-polarised, light settings): from 9 s (18 atoms, 12 k-points) to 64 s (9 atoms, 30 k-points) on 4 vCPUs (AMD EPYC), summing to 1.7 min.", "r²SCAN+U single point, 16 runs: from 5 s (9 atoms, 75 k-points, light settings) to 16 s (9 atoms, 75 k-points, spin-polarised) on 4 vCPUs (AMD EPYC), summing to 2.9 min.", "r²SCAN+U single point, 4 runs (spin-polarised, light settings): from 8 s (18 atoms, 36 k-points) to 16 s (36 atoms, 20 k-points) on 16 vCPUs (AMD EPYC), summing to 45 s.", "r²SCAN+U relaxation (9 atoms, 64 k-points, spin-polarised, 6 steps): 20 s on 4 vCPUs (AMD EPYC).", "r²SCAN+U relaxation, 4 runs (spin-polarised): from 10 s (9 atoms, 75 k-points, 4 steps) to 25 s (18 atoms, 160 k-points, 5 steps) on 16 vCPUs (AMD EPYC), summing to 66 s.", "r²SCAN+U single point with band energies, 2 runs (18 atoms, 160 k-points, spin-polarised): 19 s (bands at 22 k-points) and 40 s (bands at 67 k-points) on 16 vCPUs.", "Together these used 68 vCPU-minutes."]}}